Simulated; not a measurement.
{"material": "amorphous ZrO₂", "defect": "Gd in place of Zr", "method": "These results are calculated by density functional theory, in the hybrid HSE06 unless a key names another functional. The film is modelled by 6 periodic cells, with no surface, which were chosen from 12 for a low energy and a wide gap. First the learned potential PET-MAD-S 1.6 quenched them from the melt at about 70 K/ps, with springs to keep hot anions from pairing. r²SCAN then aged each by keeping whichever of over 100 local disturbances lowered it, and r²SCAN+rVV10 relaxed it to zero stress. Plain r²SCAN then relaxed its atoms once more. Each site is a random Zr atom of a cell. The film only relaxes about the defect, and isn't melted or annealed with it, so an impurity that was there during growth may be bonded otherwise. Our plane-wave PAW DFT code relaxed each charge at fixed volume and spin, first in r²SCAN (500 eV) from distorted starts and from the neighbouring charges' structures, and then in HSE06 (450 eV) from the best of those, at Γ. Spin–orbit coupling and zero-point motion are left out. Charged cells have Kumagai and Oba's correction, and vertical levels that of Gake et al., both in our own code, with the film's dielectric constants from perturbation theory in r²SCAN, at Γ in one to three of its cells.", "known_error": "In our tests, mostly on vacancies, H and main-group guests in oxides and nitrides, a site's thermodynamic level in HSE06 moved by 0.05 eV in VASP at the same structures (root mean square), by 0.2 in a cell four times as large, and by 0.2 with 60% more starts, which moved a mean of six sites by 0.1. Most hardly moved, and a few by 1 eV or more. Those starts moved HSE06's vertical levels by 0.4 eV, and formation energies in both HSE06 and r²SCAN by 0.2, apart from two sites in Si₃N₄. Where we compared them, HSE06's gaps of such cells lay from about 1.5 eV under measured ones (SiO₂ and AlN) to about 1 over (Nb₂O₅), so whether a level near an edge is in a real film's gap isn't settled.", "check_against_measurements": "In HSE06, eleven vertical levels in amorphous oxides were 0.9 eV from measured absorption, photoemission and detrapping energies (root mean square), which misses our bar of 0.6, though an absorption also has the attraction that these leave out. The error in a change was 1.2 eV, against 2.1 for predicting none. HSE06's thermodynamic levels in two silicate glasses failed against redox potentials in melts: under 80% of pairs were in order, and changes were worse than predicting none. A melt compensates each charge and these cells don't, and the errors follow the defect's charge, by about 1 eV for each unit.", "warnings": ["Where a relaxed state has an unpaired hole on the film's anions, its spin was only tried parallel to the 4f shell's."], "definitions": "A level is the Fermi level at which two relaxed charges are equal in energy, whatever barrier lies between them. A vertical level keeps the atoms of its first charge, and has no attraction between electron and hole. Each method's edges are its own highest filled and lowest empty levels of the same cell with nothing added. They can be tail states, and they and the film's own traps can lie on the miscoordinated atoms that a fast quench leaves. U is the level at which a charge gains an electron less that at which it loses one. It is given only at sites where every carrier is on or beside the defect, and the spin on the Gd changes in both steps with no bond between anions made or broken, so its mean needn't be the difference of the mean levels. A carrier counts as spread if under about half of it lies in a sphere of 15 atoms' volume. So small a cell can't hold a shallow, hydrogen-like state. A state with no unpaired electron is spin-restricted. Each method has its own state of each charge, which is the lowest that it found, except that one with a spread carrier has to be 0.7 eV lower to count, and one with a carrier trapped elsewhere 0.5 eV. Charges that weren't tried can be lower, as the film itself can trap further carriers. A bond is any contact within 0.45 Å of the covalent radii's sum that no third atom bridges at over 80°. Formation energies have the Fermi level at the method's own valence edge, and exchange atoms with hcp Gd and ω-Zr. They leave out what the glass itself gained, where undoing the defect shows a gain. If the Gd held all the change, its formal valence would be the charge plus 4. An atom's spin or share is that in its Voronoi cell.", "charges_tried": ["0", "−1"], "site": "2 of 6", "place_angstrom": [8.24, 5.58, 8.99], "bonds_of_the_Zr_that_was_there_in_r2scan": "O at 2.00, O at 2.05, O at 2.18, O at 2.26, O at 2.27, O at 2.31, O at 2.34, O at 2.45 Å", "the_host_cells_atoms_by_number_of_bonds_in_r2scan": {"O": {"2": 3, "3": 43, "4": 26}, "Zr": {"5": 1, "6": 15, "7": 16, "8": 4}}, "structure_before_relaxing_made_from_the_r2scan_host": {"lattice_angstrom": [[10.861, 0.151, -0.11], [0.15, 10.76, 0.045], [-0.113, 0.045, 11.464]], "positions_angstrom": {"O1": [0.73, 4.31, 7.29], "O2": [6.19, 6.11, 2.67], "O3": [8.78, 1.59, 7.95], "O4": [4.35, 8.71, 2.46], "O5": [4.2, 3.57, 3.59], "O6": [9.13, 3.8, 9.23], "O7": [7.6, 9.47, 9.8], "O8": [1.07, 7.69, 3.89], "O9": [5.86, 8.81, 6.15], "O10": [7.68, 1.45, 10.52], "O11": [7.83, 4.8, 4.19], "O12": [6.76, 4.52, 10.33], "O13": [4.13, 9.44, 11.27], "O14": [4.54, 1.29, 11.32], "O15": [1.92, 7.58, 10.97], "O16": [0.41, 2.26, 9.18], "O17": [2.06, 2.89, 0.31], "O18": [6.11, 3.83, 1.19], "O19": [1.89, 5.22, 5.14], "O20": [6.24, 3.5, 5.52], "O21": [0.19, 0.56, 0.43], "O22": [4.6, 7.07, 7.99], "O23": [7.41, 7.14, 4.8], "O24": [0.77, 10.2, 3.79], "O25": [3.66, 10.44, 4.67], "O26": [0.07, 10.2, 6.84], "O27": [3.08, 10.4, 7.68], "O28": [3.69, 4.33, 6.91], "O29": [3.76, 1.9, 5.94], "O30": [10.2, -0.07, 9.42], "O31": [2.92, 2.02, 8.66], "O32": [1.68, 2.32, 4.25], "O33": [6.6, 6.89, 9.81], "O34": [0.8, 1.76, 6.66], "O35": [5.22, 6.02, 5.3], "O36": [10.17, 5.62, 4.28], "O37": [10.24, 1.79, 2.98], "O38": [8.07, 9.63, 7.39], "O39": [2.84, 6.3, 2.16], "O40": [9.06, 10.29, 1.9], "O41": [8.75, 6.04, 10.92], "O42": [6.71, 9.46, 3.83], "O43": [2.85, 5.44, 9.22], "O44": [2.15, 10.86, 10.16], "O45": [7.63, 2.49, 3.04], "O46": [9.8, 7.99, 6.16], "O47": [0.65, 5.04, 10.47], "O48": [8.58, 4.92, 1.79], "O49": [0.96, 8.74, 9.03], "O50": [7.55, 6.92, 7.42], "O51": [1.6, 6.89, 7.17], "O52": [6.26, 4.65, 7.89], "O53": [5.37, 1.07, 2.92], "O54": [9.03, 4.99, 6.86], "O55": [10.57, 6.73, 1.85], "O56": [10.1, 6.87, 8.51], "O57": [10.09, 3.06, 0.39], "O58": [6.09, 0.96, 6.67], "O59": [9.24, 8.35, 3.64], "O60": [0.41, 4.04, 2.4], "O61": [6.71, 10.44, 1.16], "O62": [7.72, 7.58, 1.28], "O63": [10.16, 8.82, 0.2], "O64": [8.83, 10.87, 4.72], "O65": [4.8, 6.33, 11.43], "O66": [9.67, 2.81, 5.3], "O67": [4.3, 3.73, 10.22], "O68": [3.55, 7.81, 4.91], "O69": [1.77, 8.99, 1.58], "O70": [2.76, 0.76, 2.15], "O71": [5.67, 1.89, 8.96], "O72": [5.43, 10.08, 8.53], "Zr73": [6.92, 5.76, 0.53], "Zr74": [5.48, 7.71, 4.08], "Zr75": [2.1, 3.29, 6.04], "Zr76": [3.45, 6.35, 6.39], "Zr77": [9.7, 1.86, 10.3], "Zr78": [2.2, 3.52, 9.95], "Zr79": [5.98, 2.73, 10.94], "Zr80": [10.01, 8.99, 7.95], "Zr81": [4.66, 10.47, 6.44], "Zr82": [8.51, 6.56, 3.11], "Zr83": [-0.11, 6.03, 6.3], "Zr84": [7.44, 0.43, 2.96], "Zr85": [0.94, 1.93, 1.68], "Zr86": [4.92, 5.52, 9.45], "Zr87": [8.14, 9.26, 0.3], "Zr88": [8.09, 9.03, 5.37], "Zr89": [9.41, 3.56, 3.41], "Zr90": [4.7, 10.61, 1.38], "Zr91": [6.38, 8.25, 8.31], "Zr92": [7.22, 0.53, 8.55], "Zr93": [1.25, 6.65, 9.27], "Zr94": [5.25, 2.88, 7.09], "Zr95": [7.05, 5.39, 6.02], "Zr96": [2.51, 9.1, 3.61], "Zr97": [10.63, 8.91, 2.32], "Zr98": [10.33, 5.08, 0.46], "Zr99": [10.6, 0.93, 4.9], "Zr100": [3.9, 0.38, 9.58], "Zr101": [9.94, 3.18, 7.4], "Zr102": [0.9, 9.53, 11.03], "Zr103": [3.56, 7.54, 0.77], "Zr104": [1.12, 0.43, 8.23], "Zr105": [6.09, 3.96, 3.24], "Zr106": [1.28, 5.77, 3.23], "Zr107": [3.61, 1.68, 3.81], "Gd108": [8.24, 5.58, 8.99]}}, "gap_in_hse06_ev": 5.35, "gap_in_r2scan_ev": 4.2, "levels": [{"charges": "0/−1", "above_valence_edge_in_hse06_ev": 1.22, "below_conduction_edge_in_hse06_ev": 4.13, "above_valence_edge_in_r2scan_ev": 0.5, "notes_on_hse06": ["Here the spin changes on the atoms beside the Gd, and hardly on the Gd itself."]}], "vertical_levels": [{"from_charge": "0", "to_charge": "−1", "above_valence_edge_in_hse06_ev": 2.92, "below_conduction_edge_in_hse06_ev": 2.43}, {"from_charge": "−1", "to_charge": "0", "above_valence_edge_in_hse06_ev": 0.03, "below_conduction_edge_in_hse06_ev": 5.32}], "states_in_hse06": [{"charge": "0", "unpaired_electrons": 8, "carriers": "on or beside the defect", "lowest_of_the_charges_tried_at_fermi_levels": "below 1.22 eV", "formation_energy_in_r2scan_ev": 2.64, "bonds_of_the_added_Gd": "O at 2.17, O at 2.26, O at 2.30, O at 2.35, O at 2.39, O at 2.40, O at 2.41, O at 2.57 Å", "atoms_with_most_spin": [{"atom": "Gd108", "spin": 6.98}, {"atom": "O6", "spin": 0.52, "from_the_added_atom_angstrom": 2.3, "bonds": "Zr at 2.12, Zr at 2.18, Gd at 2.26 Å"}, {"atom": "O3", "spin": 0.48, "from_the_added_atom_angstrom": 4.1, "bonds": "Zr at 2.08, Zr at 2.10, Zr at 2.51 Å"}], "other_minima": [{"uncorrected_energy_over_this_in_hse06_ev": 0.51, "unpaired_electrons": 8}], "unpaired_electrons_tried_in_either_method": [8], "starts": {"HSE06": 3, "r²SCAN": 9}, "largest_force_ev_per_angstrom": 0.018, "relaxed_positions_of_atoms_that_moved_over_0.15_angstrom": {"O6": [8.98, 3.48, 9.12], "O41": [8.71, 5.98, 11.08], "O56": [10.19, 6.95, 8.41]}}, {"charge": "−1", "unpaired_electrons": 7, "carriers": "on or beside the defect", "lowest_of_the_charges_tried_at_fermi_levels": "above 1.22 eV", "formation_energy_in_r2scan_ev": 3.15, "correction_included_in_hse06_ev": 0.01, "bonds_of_the_added_Gd": "O at 2.18, O at 2.18, O at 2.32, O at 2.38, O at 2.39, O at 2.40, O at 2.40, O at 2.61 Å", "atoms_with_most_spin": [{"atom": "Gd108", "spin": 6.97}], "unpaired_electrons_tried_in_either_method": [7], "starts": {"HSE06": 1, "r²SCAN": 10}, "largest_force_ev_per_angstrom": 0.01, "relaxed_positions_of_atoms_that_moved_over_0.15_angstrom": {"O6": [9.18, 3.65, 9.23], "O41": [8.71, 6.03, 11.09], "O50": [7.47, 6.99, 7.31]}}]}